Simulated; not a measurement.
{"material": "amorphous SiO₂/largely crystalline HfO₂ with an oxide layer of 50% Hg and 50% La", "family": "dipole layers between amorphous silica and largely crystalline hafnia", "design": {"dopant": "La", "codopant": "Hg", "share": 50}, "added_cations_1e14_per_cm2": {"Hg": 3.63, "La": 3.63}, "method": "Learned potentials made this structure. NEP89 quenched the two films, and PET-MAD relaxed them, and then, with every mass set to 25 u, melted the middle of the stack at 5000 K, held it at 3200 K for 4.5 ps, cooled it to 1400 K in 9 ps and then to 100 K, and relaxed it. r²SCAN at 500 eV (PAW, Γ point, dipole correction) then relaxed it for up to 12 steps, towards 0.12 eV/Å. Atoms tagged 0 stayed where the potentials put them, and those tagged 2 moved as one body. The undoped stacks' and crystalline oxides' values were calculated beforehand in the DFT code, with the same PAW files. A threshold shift is the vacuum step of a blank, which is the same stack with a layer of HfO₂, less this stack's.", "check_against_measurements": "This method missed its check: for six elements, differences between mean shifts were 0.32 V off, where 0.25 was allowed and predicting no change gives 0.44. That supports a large change's direction, and not its size. The other quantities are unchecked. No measured shift was compared for Hg.", "limits": "There is no silicon channel, gate metal or fixed charge, and the layer was put at the interface by hand. The potentials have no explicit long-range electrostatics. PET-MAD's energies favour large dipoles more than r²SCAN's do, so it probably exaggerates differences between layers. The slab's free faces can set its gap. The melt's height is fixed by an assumed volume for each oxide, which the added thickness mostly repeats.", "note": "This is one small glass. Its step scatters from glass to glass by 0.6 to 1.2 V, depending on the layer, so only the mean of many is a prediction. A state's shares are as the DFT code divides it among the atoms, and another division would give other shares.", "zero_of_the_shifts": "The blank only adds HfO₂ to HfO₂, which should shift nothing, yet its vacuum step lies 0.26 ± 0.05 V from that of the stack with no layer, for an unknown cause. So the zero of these shifts is unsure by about that much, and those from the blank were mostly more negative than the measured ones.", "r2SCAN": {"vacuum_step_hafnia_less_silica_eV": -1.129, "slab_gap_eV": 0.228, "highest_filled_state_shares": {"O": 0.81, "Si": 0.02, "Hf": 0.02, "Hg": 0.14, "La": 0.01}, "lowest_empty_state_shares": {"O": 0.8, "Si": 0.01, "Hf": 0.02, "Hg": 0.17, "La": 0.01}, "threshold_shift_V": -0.498, "largest_force_left_eV_per_angstrom": 0.112, "dopants": {"Hg": {"effective_coordination_number": 2.1, "oxygen_bond_angstrom": 2.134, "share_of_its_oxygens_on_Si": 0.44, "share_of_its_oxygens_on_Hf": 0.67}, "La": {"effective_coordination_number": 4.94, "oxygen_bond_angstrom": 2.401, "share_of_its_oxygens_on_Si": 0.45, "share_of_its_oxygens_on_Hf": 0.55}}, "Si_O_Si_bridges": 43, "oxygens_on_one_Si": 10, "O_O_bonds": 0}, "structure_from_the_learned_potentials": {"cell_angstrom": [10.5, 10.5, 29.0], "elements": "O O O Si O Si Si Si O O O O O O Si O Si Si O O O O O O Si O Si O O Si Si Si O Si O O O Si Si O O O O O O O O Si O O O Si O Si O O O O O O Si O Si O Si O Si O Si O Si O O O O O O O Hf O O O O O O Hf Hf Hf O Hf O Hf O O Hf O O O O O O O O O O Hf O O Hf O O O O Hf O Hf Hf O O O O Hf O Hf O O Hf O O O Hf Hf O O Hf Hf Hf Hf O Hf Hf O O Hf O Hg Hg Hg O La O O La Hg O O La O O O La O", "tags": "101000111111111001111000110001010101111100111011101011100000001001110000112112112122122211111222121211211222112211112222212112211111212222212221111111111111111111", "positions_angstrom": [[5.815, 7.109, 11.386], [4.009, 0.845, 5.636], [0.603, 1.755, 14.04], [4.506, 9.771, 5.751], [3.148, 3.468, 6.104], [2.521, 4.906, 6.7], [2.824, 4.915, 9.573], [9.002, 2.985, 9.114], [0.422, 2.873, 18.179], [9.806, 5.591, 11.342], [1.544, 4.268, 14.688], [8.629, 7.654, 12.468], [1.217, 5.016, 9.757], [7.874, 6.603, 9.964], [1.997, 8.248, 13.586], [4.399, 2.02, 7.996], [7.486, 9.611, 5.943], [4.124, 2.129, 9.627], [5.361, 10.062, 12.281], [3.679, 0.725, 10.283], [5.825, 5.002, 9.737], [7.993, 0.663, 5.801], [10.472, 0.589, 6.186], [8.596, 8.468, 5.528], [4.679, 10.028, 10.844], [3.324, 6.158, 10.485], [9.773, 7.464, 6.084], [3.448, 8.718, 5.04], [9.188, 4.302, 8.214], [2.014, 0.826, 14.201], [3.411, 1.947, 6.699], [6.336, 4.615, 13.637], [0.634, 7.739, 5.195], [1.494, 3.101, 13.592], [2.069, 1.305, 7.357], [1.95, 9.897, 13.409], [1.07, 3.806, 12.199], [9.023, 7.012, 11.029], [0.288, 4.362, 10.906], [5.402, 2.501, 10.525], [2.666, 6.396, 5.992], [0.243, 10.16, 8.581], [9.794, 8.237, 10.251], [3.121, 3.369, 9.94], [5.108, 4.231, 16.488], [9.349, 5.873, 6.011], [5.817, 9.859, 9.662], [2.594, 7.607, 10.691], [1.657, 7.941, 9.407], [8.902, 1.745, 8.08], [7.679, 3.102, 9.952], [9.834, 4.478, 6.725], [3.694, 8.74, 10.805], [6.386, 3.757, 10.6], [10.159, 3.01, 10.242], [1.863, 9.152, 6.88], [10.144, 7.732, 7.661], [6.03, 9.548, 5.17], [9.42, 3.087, 5.92], [0.948, 4.583, 6.874], [9.185, 1.55, 6.479], [3.348, 5.159, 8.057], [6.242, 6.575, 9.966], [7.209, 9.273, 7.505], [2.166, 7.961, 5.766], [6.725, 4.172, 12.111], [0.21, 8.534, 8.964], [2.857, 2.113, 13.535], [1.078, 0.036, 7.241], [4.611, 9.432, 7.349], [5.838, 8.989, 8.303], [5.655, 7.423, 8.692], [8.338, 6.12, 18.336], [2.886, 7.75, 20.058], [1.583, 4.308, 23.908], [5.592, 6.094, 18.426], [8.107, 7.829, 20.147], [4.022, 0.799, 23.958], [9.466, 4.368, 18.53], [9.442, 0.127, 15.678], [1.618, 2.562, 21.951], [5.664, 2.685, 18.319], [1.582, 0.808, 23.904], [6.835, 7.803, 23.908], [0.571, 0.817, 20.342], [5.46, 4.303, 22.434], [0.211, 4.305, 22.432], [8.128, 6.052, 23.532], [0.367, 4.346, 20.245], [6.938, 2.677, 19.86], [8.641, 4.269, 16.471], [1.686, 6.032, 19.731], [9.046, 8.031, 16.639], [4.025, 4.301, 23.958], [5.459, 0.801, 22.435], [9.272, 0.804, 23.96], [2.891, 4.36, 19.999], [1.62, 9.553, 21.95], [2.968, 0.782, 19.58], [9.275, 4.303, 23.958], [2.434, 0.512, 15.723], [0.369, 7.757, 20.303], [9.591, 2.556, 22.142], [1.768, 7.602, 12.098], [0.459, 9.366, 18.274], [8.126, 9.551, 23.534], [9.596, 9.556, 22.144], [4.343, 2.551, 22.145], [6.845, 9.45, 19.778], [3.058, 9.188, 17.933], [6.87, 6.054, 21.949], [9.594, 6.054, 22.139], [5.634, 4.284, 20.289], [4.292, 7.729, 18.638], [5.58, 7.83, 20.319], [7.018, 6.083, 19.845], [8.125, 2.553, 23.535], [4.344, 9.55, 22.142], [6.871, 9.548, 21.951], [6.834, 4.305, 23.905], [1.584, 7.802, 23.902], [7.808, 9.835, 16.447], [1.621, 6.05, 21.946], [9.518, 7.864, 18.659], [8.163, 4.355, 20.121], [4.345, 6.051, 22.142], [0.209, 0.807, 22.435], [6.134, 0.801, 20.273], [5.701, 9.232, 18.104], [3.056, 2.825, 18.005], [1.778, 9.635, 19.765], [1.785, 2.53, 19.685], [9.276, 7.802, 23.954], [8.188, 2.614, 18.303], [0.212, 7.802, 22.43], [5.463, 7.801, 22.435], [2.876, 6.05, 23.53], [2.874, 2.553, 23.533], [4.024, 7.8, 23.959], [4.353, 4.324, 18.528], [2.876, 9.55, 23.532], [6.868, 2.552, 21.952], [6.832, 0.802, 23.905], [6.884, 3.107, 16.602], [7.25, 5.834, 14.17], [7.5, 1.488, 13.484], [8.376, 9.729, 12.745], [10.283, 1.505, 16.853], [8.316, 9.744, 18.482], [3.343, 5.418, 15.424], [7.021, 8.849, 14.958], [3.124, 6.059, 17.953], [4.145, 0.774, 17.491], [1.147, 8.974, 16.318], [6.72, 3.232, 14.473], [0.793, 7.741, 14.581], [5.624, 7.893, 13.406], [6.687, 1.112, 16.323], [3.365, 7.706, 14.278], [4.83, 5.172, 13.743], [9.169, 6.303, 15.254], [0.312, 6.091, 18.215]]}, "structure_after_r2SCAN": {"cell_angstrom": [10.5, 10.5, 29.0], "elements": "O O O Si O Si Si Si O O O O O O Si O Si Si O O O O O O Si O Si O O Si Si Si O Si O O O Si Si O O O O O O O O Si O O O Si O Si O O O O O O Si O Si O Si O Si O Si O Si O O O O O O O Hf O O O O O O Hf Hf Hf O Hf O Hf O O Hf O O O O O O O O O O Hf O O Hf O O O O Hf O Hf Hf O O O O Hf O Hf O O Hf O O O Hf Hf O O Hf Hf Hf Hf O Hf Hf O O Hf O Hg Hg Hg O La O O La Hg O O La O O O La O", "tags": "101000111111111001111000110001010101111100111011101011100000001001110000112112112122122211111222121211211222112211112222212112211111212222212221111111111111111111", "positions_angstrom": [[5.785, 7.052, 11.36], [4.009, 0.845, 5.636], [0.38, 1.787, 13.72], [4.506, 9.771, 5.751], [3.148, 3.468, 6.104], [2.521, 4.906, 6.7], [2.77, 4.916, 9.55], [8.97, 2.986, 9.103], [0.062, 3.133, 17.919], [9.785, 5.61, 11.332], [1.23, 4.247, 14.635], [8.587, 7.657, 12.464], [1.155, 5.038, 9.664], [7.857, 6.596, 9.946], [1.871, 8.357, 13.522], [4.399, 2.02, 7.996], [7.486, 9.611, 5.943], [4.049, 2.126, 9.602], [5.29, 10.161, 12.259], [3.593, 0.711, 10.238], [5.799, 4.991, 9.633], [7.993, 0.663, 5.801], [10.472, 0.589, 6.186], [8.596, 8.468, 5.528], [4.602, 10.05, 10.822], [3.25, 6.145, 10.498], [9.773, 7.464, 6.084], [3.448, 8.718, 5.04], [9.188, 4.302, 8.214], [1.74, 0.869, 14.064], [3.411, 1.947, 6.699], [5.978, 4.616, 13.438], [0.634, 7.739, 5.195], [1.335, 3.139, 13.488], [2.069, 1.305, 7.357], [1.834, 9.974, 13.234], [1.141, 3.889, 12.083], [8.993, 7.016, 11.013], [0.258, 4.397, 10.839], [5.314, 2.505, 10.517], [2.666, 6.396, 5.992], [0.243, 10.16, 8.581], [9.765, 8.25, 10.251], [3.036, 3.358, 9.897], [4.804, 4.382, 16.293], [9.349, 5.873, 6.011], [5.76, 9.847, 9.673], [2.542, 7.599, 10.706], [1.648, 7.972, 9.413], [8.902, 1.745, 8.08], [7.614, 3.044, 9.898], [9.834, 4.478, 6.725], [3.663, 8.716, 10.922], [6.327, 3.741, 10.503], [10.098, 3.025, 10.262], [1.863, 9.152, 6.88], [10.144, 7.732, 7.661], [6.03, 9.548, 5.17], [9.42, 3.087, 5.92], [0.948, 4.583, 6.874], [9.185, 1.55, 6.479], [3.348, 5.159, 8.057], [6.229, 6.545, 9.932], [7.209, 9.273, 7.505], [2.166, 7.961, 5.766], [6.646, 4.211, 12.003], [0.194, 8.543, 8.96], [2.694, 2.155, 13.606], [1.078, 0.036, 7.241], [4.611, 9.432, 7.349], [5.838, 8.989, 8.303], [5.655, 7.423, 8.692], [7.933, 6.434, 18.053], [2.519, 7.924, 19.854], [1.181, 4.49, 23.688], [5.196, 6.278, 18.201], [7.713, 8.023, 19.992], [3.62, 0.981, 23.738], [9.078, 4.587, 18.254], [9.033, 0.44, 15.412], [1.216, 2.744, 21.731], [5.296, 2.833, 18.104], [1.18, 0.99, 23.684], [6.432, 7.985, 23.688], [0.178, 0.988, 20.084], [5.057, 4.484, 22.214], [-0.191, 4.487, 22.212], [7.726, 6.233, 23.312], [0.005, 4.499, 20.018], [6.574, 2.847, 19.638], [8.226, 4.492, 16.275], [1.322, 6.176, 19.546], [9.137, 8.353, 16.44], [3.622, 4.483, 23.738], [5.057, 0.982, 22.215], [8.87, 0.986, 23.74], [2.531, 4.514, 19.804], [1.218, 9.735, 21.73], [2.604, 0.928, 19.383], [8.873, 4.485, 23.738], [1.936, 0.522, 15.624], [0.008, 8.002, 20.064], [9.189, 2.738, 21.922], [1.661, 7.589, 12.094], [0.025, 9.823, 18.11], [7.724, 9.733, 23.314], [9.194, 9.738, 21.924], [3.941, 2.733, 21.925], [6.392, 9.615, 19.581], [2.513, 9.266, 17.646], [6.467, 6.236, 21.729], [9.192, 6.236, 21.919], [5.265, 4.463, 20.058], [3.88, 7.856, 18.416], [5.181, 7.99, 20.087], [6.626, 6.281, 19.626], [7.723, 2.735, 23.315], [3.942, 9.732, 21.922], [6.468, 9.73, 21.731], [6.432, 4.487, 23.685], [1.182, 7.984, 23.682], [7.485, 10.083, 16.218], [1.218, 6.232, 21.726], [9.131, 8.037, 18.551], [7.784, 4.584, 19.818], [3.942, 6.233, 21.922], [-0.194, 0.989, 22.215], [5.764, 0.978, 20.034], [5.145, 9.45, 17.952], [2.684, 2.982, 17.805], [1.436, 9.822, 19.615], [1.392, 2.75, 19.446], [8.874, 7.983, 23.734], [7.832, 2.749, 18.078], [-0.191, 7.984, 22.21], [5.06, 7.982, 22.215], [2.473, 6.232, 23.31], [2.472, 2.734, 23.313], [3.622, 7.982, 23.738], [3.997, 4.478, 18.337], [2.474, 9.732, 23.312], [6.466, 2.733, 21.732], [6.429, 0.984, 23.685], [6.528, 3.231, 16.388], [6.767, 5.901, 14.034], [7.284, 1.567, 13.196], [8.323, 9.818, 12.513], [9.95, 1.797, 16.556], [7.846, 9.799, 18.195], [3.051, 5.47, 15.182], [6.954, 8.635, 15.009], [2.719, 6.186, 17.766], [3.758, 0.955, 17.266], [0.667, 9.035, 16.345], [6.402, 3.25, 14.294], [0.656, 7.932, 14.55], [5.437, 8.001, 13.282], [6.242, 1.185, 16.134], [3.227, 7.827, 14.24], [4.43, 5.025, 13.441], [8.664, 6.574, 14.972], [-0.091, 6.293, 18.077]]}, "run_times": ["melt and quench of 2 cells with the learned potential PET-MAD, 64 runs (162 atoms): 2,483 to 5,645 s each on 4 vCPUs (AMD EPYC, Intel Xeon).", "r²SCAN relaxation, 117 runs (162 atoms): 129 to 1,489 s each on 16 vCPUs (AMD EPYC, Intel Xeon).", "HSE06 single point, 3 runs (162 atoms): 426 to 849 s each on 16 vCPUs (AMD EPYC, Intel Xeon)."]}